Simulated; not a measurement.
{"formula": "Hg3AsSe4Br", "space_group": "P6_3mc", "property": "large polarons", "method": {"name": "r²SCAN+rVV10, by Fröhlich's model and Feynman's solution of it, from the band masses, the Born charges and the vibrations at Γ, with the response to a field in r²SCAN", "program": "dft", "known_error": "In our tests on six simple semiconductors and halides, the electrons' coupling lay within 20% of the value that follows from measurements in five (listed by Devreese, arXiv:cond-mat/0004497) and was half of it in CuCl (whose measured phonon we took from memory), and holes, edges of d or f bands and compounds of Pb, Bi or Po weren't tested."}, "notes": ["Masses are in electron masses, at the polar phonons' energy from each band edge, and α is the Fröhlich coupling. The model leaves out short-range forces, which can trap a carrier whatever its α.", "Here k is in the reciprocal vectors of the cell that is given.", "The remaining notes are on the crystal's structure and ground state.", "The gap in r²SCAN+rVV10 is typically 20 to 30% too narrow, by our tests."], "caution": "Some of these results are doubtful; see the notes after them.", "values": {"electron_frohlich_coupling": null, "electron_polaron_binding_meV": null, "electron_polaron_mass_m_e": null, "hole_frohlich_coupling": null, "hole_polaron_binding_meV": null, "hole_polaron_mass_m_e": null, "mean_longitudinal_polar_phonon_meV": null}, "structure": {"cell": {"a": 7.768, "c": 9.442}, "sites": [["Hg", "6c", 0.4971, 0.5029, 0], ["As", "2a", 0, 0, 0.02], ["Se", "2b", "1/3", "2/3", 0.1422], ["Se", "6c", 0.1496, 0.8504, 0.3779], ["Br", "2b", "1/3", "2/3", 0.7182]], "relaxed_in": "r²SCAN+rVV10", "starting_structure": "a measured one from the Crystallography Open Database"}, "ground_state": {"method": "r²SCAN+rVV10", "program": "dft", "energy_above_hull_meV_per_atom": 0, "magnetic_order": "none"}, "notes_on_the_results": {"notes": ["A polar vibration is so soft that the coupling depends on small errors in the forces. The lowest polar one lies at 24 cm⁻¹, and its kinetic energy is 95% Hg. Adding (2.5 meV)² to the square of each vibration's energy changes the coupling by more than our limit of 8%.", "ε∞ is 8.33 and ε₀ is 17.0, and 1/ε∞ − 1/ε₀, as a mean over directions, is 0.0608. The longitudinal polar modes that screen most lie between 3 and 24 meV. One mean stands for them only roughly. Of all this, only ε∞ counts as a value.", "Electrons, at a point near k = (0, 0, 0.33): the conductivity mass is 0.20, and α uses ⟨√m⟩² = 0.21. Summed over the polar modes, α is 0.97, and with a mean phonon of 12 meV the length √(ħ/2mω) is 38.7 Å. The polaron is bound by 12.1 meV, and its mass is 0.24. None of these numbers for the electrons counts as a value, since they rest on that soft vibration.", "Holes, at a point near k = (0.22, 0.22, 0): the conductivity mass is 1.4, and α uses ⟨√m⟩² = 1.8. Summed over the polar modes, α is 2.79, and with a mean phonon of 12 meV the length √(ħ/2mω) is 13.2 Å. The polaron is bound by 35.8 meV, and its mass is 3.2. With the band's anisotropy, the coupling is taken to add to the polaron's mass as α = 3.74 would in a round band. By direction and band, the masses run from about 0.69 to 8.0 or more, so one mass stands for them only roughly. None of these numbers for the holes counts as a value, since they rest on that soft vibration.", "Spin–orbit coupling is left out. Where an edge is made of the levels of Hg or As or Se or Br, other than s levels, it can change that carrier's mass severalfold, and the other values change with the mass.", "The lowest vibration at Γ, at 20 cm⁻¹, is too near zero to tell whether the crystal would distort.", "With so narrow a calculated gap, ε∞ and a light band's mass can be far off, and the polarons' values with them."]}, "run_times": {"this_property": ["r²SCAN+rVV10 finite-difference Γ-point phonons with their ground state (18 atoms, 48 k-points): 3.0 min on 16 vCPUs (Intel Xeon).", "r²SCAN DFPT permittivity and Born charges with their ground state (18 atoms, 48 k-points, 100-point k-mesh for the density and further k-points of its own for the field's response): 75 s on 16 vCPUs (AMD EPYC).", "r²SCAN+rVV10 single point with band energies, 2 runs (18 atoms, 3×3×3 k-mesh): 27 s (bands at 43 k-points) and 54 s (bands at 99 k-points) on 16 vCPUs (Intel Xeon).", "r²SCAN+rVV10 single point with band energies, 2 runs (18 atoms, 3×3×3 k-mesh, bands at 1 k-point): 22 to 23 s each on 4 vCPUs (Intel Xeon).", "Together these used 93 vCPU-minutes."]}}